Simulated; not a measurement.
{"formula": "LaNiCuAl", "space_group": "R3m", "property": "surface energy and work function", "of": {"face": "(0 0 0 1)", "terminations": ["La, with Cu at 2.02 Å beneath it as cut", "Ni, with Al at 0.24 Å beneath it as cut"]}, "method": {"name": "r²SCAN on a slab", "program": "dft", "known_error": "In our r²SCAN tests, work functions were 0.2 eV too low on average and up to 0.7 (37 faces of 16 crystals), and five elements' mean surface energies within 21% of measurement; compounds' are untested."}, "notes": ["The slab has no spin, so any moment that Ni would take up at the face is left out.", "The surface stress is rough: in our test on one face of a metal, it went from 0.8 to 1.9 N/m with the mesh and the thickness.", "The cut breaks 19.2 La–Al (3.40 Å), 19.2 La–Ni (3.23 Å) and 6.4 La–Cu (2.90 Å) bonds per nm², for the two new faces together.", "The slab's two sides differ, so its energy and stress are their means, and any pair of numbers is in the order of the terminations.", "The slab is bare and stoichiometric. A learned potential (PET-OMat) chose its cut and starting positions, from which r²SCAN relaxed it, with its middle held. A reconstruction may have been missed, and no other thickness was tried."], "structure": {"cell": {"a": 4.244, "c": 14.762}, "sites": [["La", "3a", 0, 0, 0], ["Ni", "3a", 0, 0, 0.1902], ["Cu", "3a", 0, 0, 0.8037], ["Al", "3a", 0, 0, 0.5073]], "relaxed_in": "r²SCAN", "starting_structure": "a calculated one from the Alexandria database", "slab": {"atoms": 12, "thickness_A": 14.8, "surface_cell": {"a": 4.24, "b": 4.24, "gamma": 120.0}}}, "values": {"mean_surface_energy_J_per_m2": 1.08, "work_function_eV": [2.61, 4.44], "mean_tensile_surface_stress_averaged_over_directions_N_per_m": -0.3, "outer_atoms_move_out_from_slab_middle_A": [{"La": -0.25}, {"Ni": -0.3}]}, "ground_state": {"method": "r²SCAN", "program": "dft", "energy_above_hull_meV_per_atom": 23, "magnetic_order": "none"}, "notes_on_the_results": {"notes": ["Another cut of this face gives 1.15 J/m², as the mean of its two sides."]}, "run_times": {"this_property": ["The learned potential PET-OMat, first guess at the structure, which DFT may not use (4 atoms): 12 s on 4 vCPUs (AMD EPYC).", "The learned potential PET-OMat, screening and relaxations of candidate slabs, 3 runs (at most 112 atoms): from 37 s (1 face) to 2.8 min (13 faces) on 16 vCPUs, summing to 4.0 min.", "r²SCAN relaxation in a fixed cell, 5 runs (cell with vacuum): from 21 s (12 atoms, 81 k-points, 5 steps) to 2.3 min (32 atoms, 36 k-points, 5 steps) on 16 vCPUs, summing to 4.7 min.", "r²SCAN single point, 5 runs: from 70 s (12 atoms, 169 k-points, cell with vacuum) to 3.5 min (4 atoms, 3,211 k-points) on 4 vCPUs, summing to 10 min.", "r²SCAN single point, 4 runs: from 48 s (8 atoms, 1,482 k-points) to 3.3 min (32 atoms, 78 k-points, cell with vacuum) on 16 vCPUs, summing to 6.2 min.", "Together these used 4.6 vCPU-hours.", "These runs were for 5 cuts of its faces together."]}}